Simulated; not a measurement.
{"formula": "YPd2Cu2Ag", "space_group": "Imm2", "property": "relaxed structure and formation energy", "method": {"name": "r²SCAN", "program": "dft", "known_error": "On alloys and other crystals with few anions or none in our tests, it missed measured formation enthalpies by 0.05 eV per atom and volumes by 1.5% on average. Its competing phases and elements may have used one too. Put on one zero, their energies agreed within 0.13 meV per atom in nine of ten, but about one magnetic run in fifty ended in another state."}, "notes": ["A learned potential took the relaxation's first steps, and DFT finished it. No distortion of lower symmetry was looked for, except any that an order of spins or orbitals brings, so the crystal may be unstable against one.", "The hull is built from a list of measured and predicted phases of these elements, in the same method. Most of those were relaxed by a learned potential and then loosely by DFT, which in a few left the potential's cell as it was.", "In our tests the cohesive energies of 22 transition metals missed by 0.4 eV per atom on average, and a compound carries its elements' errors in proportion.", "The states at the Fermi level are averaged over about 0.1 eV.", "Our list of phases has no other structure of this formula, so none was compared."], "structure": {"cell": {"a": 4.988, "b": 5.427, "c": 7.167}, "sites": [["Y", "2a", 0, 0, 0], ["Pd", "4d", 0, 0.2498, 0.3719], ["Cu", "4c", 0.2508, 0, 0.6183], ["Ag", "2b", 0, 0.5, 0.757]], "relaxed_in": "r²SCAN", "before_relaxation": {"source": "a calculated one, made by putting other elements into a structure from the Materials Project or the Crystallography Open Database and relaxing it with the learned potential PET-OMat", "space_group": "Imm2", "cell": {"a": 5.021, "b": 5.447, "c": 7.252}, "sites": [["Y", "2a", 0, 0, 0], ["Pd", "4d", 0, 0.2498, 0.3709], ["Cu", "4c", 0.2502, 0, 0.6185], ["Ag", "2b", 0, 0.5, 0.756]]}}, "values": {"formation_energy_eV_per_atom": -0.491, "energy_above_hull_meV_per_atom": 0, "cohesive_energy_eV_per_atom": 4.32, "band_gap_eV": 0.0, "states_at_fermi_level_per_eV_per_atom": 0.26, "unenhanced_sommerfeld_coefficient_mJ_per_K2_per_mol_of_atoms": 0.61, "density_g_per_cm3": 9.19, "volume_Å3_per_atom": 16.16, "magnetic_order": "none", "dimensions_of_bonding": 3, "is_polar": true, "nearest_neighbours_Å": {"Cu–Cu": 2.49, "Pd–Cu": 2.55, "Cu–Ag": 2.87, "Y–Pd": 2.98}, "neighbours": {"Y": "6 Pd (4 at 2.98 and 2 at 2.99 Å), 6 Cu (2 at 3.01 and 4 at 3.10 Å) and 4 Ag (2 at 3.10 and 2 at 3.22 Å)", "Pd": "4 Cu (2 at 2.55 and 2 at 2.59 Å), 2 Pd at 2.71 and 2.72 Å, 3 Ag (2 at 2.96 and 1 at 3.08 Å) and 3 Y (2 at 2.98 and 1 at 2.99 Å) [icosahedron]", "Cu": "2 Cu at 2.49 and 2.50 Å, 4 Pd (2 at 2.55 and 2 at 2.59 Å), 3 Ag (1 at 2.87 and 2 at 3.15 Å) and 3 Y (1 at 3.01 and 2 at 3.10 Å) [icosahedron]", "Ag": "6 Cu (2 at 2.87 and 4 at 3.15 Å), 6 Pd (4 at 2.96 and 2 at 3.08 Å) and 4 Y (2 at 3.10 and 2 at 3.22 Å)"}, "lowest_mixture_of_other_formulas": [{"formula": "Y2Pd5Ag", "space_group": "Pbam", "share_of_atoms": 0.533, "formation_energy_eV_per_atom": -0.826, "structure_is_by_analogy": true}, {"formula": "YCu4Ag", "space_group": "F-43m", "share_of_atoms": 0.2, "formation_energy_eV_per_atom": -0.223, "structure_is_by_analogy": true}, {"formula": "Cu", "share_of_atoms": 0.2}, {"formula": "Ag", "share_of_atoms": 0.067}], "energy_above_that_mixture_meV_per_atom": -6}, "notes_on_the_results": {"notes": ["The formation energy is relative to hcp Y (ferromagnetic in r²SCAN, unlike the real metal; the moments lower it by about 40 meV per atom), fcc Pd (ferromagnetic in r²SCAN, unlike the real metal; the moments lower it by about 10 meV per atom), fcc Cu and fcc Ag.", "The relaxed crystal is itself among the listed phases, one from our own calculations.", "No lower state came from starting with parallel spins.", "Its electrons could fill whole bands, but these overlap the next by at least 1.51 eV."]}, "run_times": {"relaxation_and_ground_state": ["r²SCAN single point, 5 runs (6 atoms): from 19 s (7×7×7 k-mesh, light settings) to 47 s (10×10×10 k-mesh) on 4 vCPUs (AMD EPYC), summing to 2.4 min.", "r²SCAN relaxation (6 atoms, 432 k-points, 5 steps): 45 s on 4 vCPUs (AMD EPYC).", "r²SCAN single point with band energies (6 atoms, 8×8×8 k-mesh, bands at 371 k-points): 17 s on 16 vCPUs (AMD EPYC).", "Together these used 17 vCPU-minutes."]}}